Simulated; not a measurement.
{"formula": "Mn4PdS8", "space_group": "C2/m", "property": "relaxed structure and formation energy", "method": {"name": "r²SCAN", "program": "dft", "known_error": "On magnetic metals in our tests, it missed measured formation enthalpies by 0.08 eV per atom and volumes by 2% on average. Its competing phases and elements may have used any of our builds. Put on one zero, their energies agreed within 0.13 meV per atom in nine of ten, but about one magnetic run in fifty ended in another state."}, "notes": ["A learned potential took the relaxation's first steps, and DFT finished it. No distortion of lower symmetry was looked for, except any that an order of spins or orbitals brings, so the crystal may be unstable against one.", "The hull is built from a list of measured and predicted phases of these elements, in the same method. Most of those were relaxed by a learned potential and then loosely by DFT, which in a few left the potential's cell as it was.", "In our tests the cohesive energies of 22 transition metals missed by 0.4 eV per atom on average, and a compound carries its elements' errors in proportion.", "The states at the Fermi level are averaged over about 0.1 eV.", "A label such as Mn1 counts that element's sites, in the structure's order.", "Our list of phases has no other structure of this formula, so none was compared.", "Without a U, r²SCAN can turn an insulating sulfide or selenide with moments into a metal, as r²SCAN did GaV₄S₈ in our tests, though most such metals had no gap in HSE06 either.", "r²SCAN can give a metal moments that are too large, or that the real one lacks, and can choose the wrong order."], "caution": "Some of these results are doubtful; see the notes after them.", "structure": {"cell": {"a": 11.905, "b": 6.811, "c": 8.158, "beta": 135.38}, "sites": [["Mn", "4g", 0, 0.2703, 0], ["Mn", "4i", 0.2663, 0, 0.0207], ["Pd", "2c", 0, 0, 0.5], ["S", "4i", 0.0127, 0, 0.2018], ["S", "4i", 0.4619, 0, 0.7503], ["S", "8j", 0.2153, 0.2436, 0.7635]], "relaxed_in": "r²SCAN", "before_relaxation": {"source": "a calculated one from the Alexandria database", "space_group": "C2/m", "cell": {"a": 11.651, "b": 6.727, "c": 8.192, "beta": 134.58}, "sites": [["Mn", "4g", 0, 0.2593, 0], ["Mn", "4i", 0.2584, 0, 0.0103], ["Pd", "2c", 0, 0, 0.5], ["S", "4i", 0.0233, 0, 0.216], ["S", "4i", 0.4687, 0, 0.7693], ["S", "8j", 0.2203, 0.2493, 0.771]]}}, "values": {"formation_energy_eV_per_atom": -0.746, "energy_above_hull_meV_per_atom": 39, "cohesive_energy_eV_per_atom": 3.87, "band_gap_eV": 0.0, "states_at_fermi_level_per_eV_per_atom": 0.31, "unenhanced_sommerfeld_coefficient_mJ_per_K2_per_mol_of_atoms": 0.73, "density_g_per_cm3": 4.17, "volume_Å3_per_atom": 17.87, "magnetic_order": "antiferromagnetic", "kind_of_order_is_decided_in_this_method": true, "net_moment_μB_per_formula_unit": 0.0, "dimensions_of_bonding": 3, "is_polar": false, "nearest_neighbours_Å": {"Mn–S": 2.31, "Pd–S": 2.47}, "neighbours": {"Mn1": "6 S (2 at 2.34, 2 at 2.40 and 2 at 2.43 Å) [MnS₆ octahedron, angles 80 to 96°]", "Mn2": "6 S at 2.31 to 2.40 Å and 1 Pd at 2.99 Å [MnS₆ octahedron, angles 85 to 95°]", "Pd": "6 S (4 at 2.47 and 2 at 2.54 Å) and 2 Mn at 2.99 Å [PdS₆ octahedron, angles 84 to 96°]", "S1": "3 Mn at 2.40 Å and 1 Pd at 2.54 Å", "S2": "3 Mn (1 at 2.31 and 2 at 2.34 Å)", "S3": "3 Mn (1 at 2.38, 1 at 2.39 and 1 at 2.43 Å) and 1 Pd at 2.47 Å"}, "shortest_distances_of_other_pairs_Å": {"Mn–Mn": 3.13}, "lowest_mixture_of_other_formulas": [{"formula": "MnS2", "space_group": "P-3m1", "share_of_atoms": 0.692, "formation_energy_eV_per_atom": -0.782, "structure_is_by_analogy": true}, {"formula": "MnS", "space_group": "F-43m", "share_of_atoms": 0.154, "formation_energy_eV_per_atom": -1.12, "structure_is_from": "the Materials Project"}, {"formula": "PdS", "space_group": "P4_2/m", "share_of_atoms": 0.154, "formation_energy_eV_per_atom": -0.467, "structure_is_from": "the Materials Project"}], "energy_above_that_mixture_meV_per_atom": 39}, "notes_on_the_results": {"notes": ["Through its 6 S, Mn1 shares edges with 6 Mn, and corners with 4 Pd. Through its 6 S, Mn2 shares a face with 1 Pd, edges with 6 Mn, and corners with 2 Pd. Through its 6 S, Pd shares faces with 2 Mn, and corners with 12 Mn.", "The formation energy is relative to antiferromagnetic δ-Mn (lower in r²SCAN than its usual form), fcc Pd (ferromagnetic in r²SCAN, unlike the real metal; the moments lower that metal by about 10 meV per Pd atom) and orthorhombic S₈.", "The MnS in the mixture lies 45 meV per atom below its usual form, which is in space group Fm-3m (COD 9008675).", "In its magnetic order, a distortion strains the crystal by up to 0.4% and shifts atoms by up to 0.02 Å, which is averaged out in the structure that is given."]}, "run_times": {"relaxation_and_ground_state": ["The learned potential PET-OMat, first guess at the structure, which DFT may not use (13 atoms): 9 s on 4 vCPUs (AMD EPYC).", "r²SCAN single point, 18 runs (spin-polarised): from 15 s (13 atoms, 45 k-points) to 2.2 min (26 atoms, 108 k-points, light settings) on 4 vCPUs, summing to 14 min.", "r²SCAN single point, 8 runs (spin-polarised): from 10 s (13 atoms, 192 k-points, light settings) to 59 s (26 atoms, 180 k-points) on 16 vCPUs, summing to 4.3 min.", "r²SCAN single point (26 atoms, 96 k-points, spin-polarised, light settings): 3 s on one H100 GPU.", "r²SCAN relaxation (13 atoms, 192 k-points, spin-polarised, 7 steps): 19 s on 16 vCPUs (AMD EPYC).", "r²SCAN relaxation, 2 runs (26 atoms, spin-polarised): 6 s (180 k-points, 6 steps) and 6 s (96 k-points, 7 steps) on one H100 GPU.", "r²SCAN single point with band energies (26 atoms, 180 k-points, bands at 274 k-points, spin-polarised): 2.3 min on 16 vCPUs (AMD EPYC).", "Together these used 2.8 vCPU-hours and 16 s of an H100."]}}